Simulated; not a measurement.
{"formula": "MgCoZn2", "space_group": "I4/mmm", "property": "orbital make-up of the electronic states", "method": {"name": "r²SCAN, with Löwdin's projections of the states", "program": "our DFT code", "known_error": "In our tests on 61 crystals, our DFT code and VASP agreed within 0.05 eV on a centre and 1 point on a share nine times in ten, but another choice of orbitals often changes a share by 10 to 60% of itself, and typically moves a centre by 0.1 eV, or by 0.3 for an early metal's d and 0.7 for a metal's p."}, "notes": ["Our DFT code projects the states on free atoms' orbitals, made orthogonal by Löwdin's method, and our own script averages over energy, so counts and shares are approximate.", "A shell's centre is the mean energy of the middle 80% of its filled states, over all its element's atoms, and its marks are the means around their 10% and 90% points. Its count includes its share of the bonds, so a formally empty shell has one too.", "In our tests against measurement (in arXiv:1505.05245 and arXiv:2007.11150), r²SCAN put the d states of Zn and Cd 1.6 to 3.2 eV too high.", "Energies are from the Fermi level, and states are counted down to −12 eV, or −17 for Zn 3d. A shell may have gaps between its marks, so its centre is a mean and needn't be a level. Weight in a distant band can pull a mark far out, and the centre too.", "Densities of states are of both spins, and are converged to about 5%, except beside narrow peaks and in dips. Those at the Fermi level are averaged over about 0.1 eV, so beside a steep edge they take in its tail.", "The remaining notes are on the crystal's structure and ground state.", "r²SCAN puts the magnetic metals Cr, Fe and Co too low in energy beside many of their compounds, so one that has been made can seem unstable, most of all where that element is among its competing phases.", "r²SCAN can give a metal moments that are too large, or that the real one lacks, and can choose the wrong order."], "caution": "Some of these results are doubtful; see the notes after them.", "values": {"filled_shells": {"Co 3d": {"electrons_per_atom": 8.1, "centre_eV": -1.92, "lower_mark_eV": -3.3, "upper_mark_eV": -0.7}, "Zn 3d": {"electrons_per_atom": 10.0, "centre_eV": -7.47, "lower_mark_eV": -7.9, "upper_mark_eV": -7.0}}, "states_at_the_fermi_level_per_eV_per_atom": 0.25, "mean_states_per_eV_per_atom_in_ranges_from_the_fermi_level": {"−1.5 to 0 eV": 0.68, "−0.3 to 0 eV": 0.44, "0 to 0.3 eV": 0.14, "0 to 1.5 eV": 0.35}, "shares_at_the_fermi_level_percent": {"Co 3d": 47, "Zn 3d": 1, "the rest": 52}, "states_at_the_fermi_level_per_eV_per_atom_of_its_element": {"Co 3d": 0.47, "Zn 3d": 0.005}}, "structure": {"cell": {"a": 3.723, "c": 7.943}, "sites": [["Mg", "2a", 0, 0, 0], ["Co", "2b", 0, 0, 0.5], ["Zn", "4d", 0, 0.5, 0.25]], "relaxed_in": "r²SCAN", "starting_structure": "a calculated one from the Alexandria database"}, "ground_state": {"method": "r²SCAN", "program": "our DFT code", "energy_above_hull_meV_per_atom": 107, "magnetic_order": "ferromagnetic", "kind_of_order_is_decided_in_this_method": false}, "notes_on_the_results": {"notes": ["Within 1.5 eV of the Fermi level the density of states, per eV and atom and averaged over about 0.1 eV, is highest (0.98) at the lower end of that range. Within 1.5 eV of the Fermi level it is lowest (0.089) at +0.35 eV.", "The rest of the states lies in shells that aren't named, such as most elements' outer s, or in no orbital, as between the atoms. At the Fermi level it is so large that the named shells are a poor description. Most metals' empty p shells aren't projected on, so their neighbours' counts and shares take in part of that weight.", "The remaining notes are on the crystal's structure and ground state.", "The crystal's relaxation moved far from the starting structure.", "The crystal's relaxation began in space group Immm with 4 atoms in the primitive cell, and ended within 0.03 Å of the higher symmetry of space group I4/mmm.", "The magnetic order is undecided, since the states that were compared may fill their orbitals differently."]}, "run_times": {"this_property": ["Our DFT code, r²SCAN single point with density of states (4 atoms, 11×11×11 k-mesh, 19×19×19 k-mesh for the density of states, spin-polarised): 26 s on 16 vCPUs (Intel Xeon)."]}}